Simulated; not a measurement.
{"formula": "Tl3PrS3", "space_group": "P2_1/m", "property": "effective masses", "method": {"name": "r²SCAN+rVV10 without spin–orbit coupling or phonons, as the bare bands' conductivity masses, averaged over each edge's carriers at 300 K", "program": "Our DFT code and BoltzTraP2 26.3.1", "known_error": "We have no test with 4f electrons in the core, and in our tests against HSE06 with spin–orbit coupling, r²SCAN's mean masses were 8% off for the electrons of 12 semiconductors and 13% off for the holes of nine, which were mostly too light."}, "notes": ["A carrier's mass is the harmonic mean over directions.", "The distance to the next band is the least at one k-point, among the states within 0.1 eV of the edge.", "Spin–orbit coupling on its heavy atoms can change the masses markedly.", "Real 4f levels, which are left out, can lie within the gap, and then take the place of a band edge.", "Values are capped at 50 mₑ. A heavier mass is only rough, and the interpolation's noise can make it far too light.", "Coordinates of k are in the reciprocal axes of the conventional cell.", "The remaining notes are on the crystal's structure and ground state.", "Pr is calculated as trivalent, with its 4f electrons held in the core, so their moment and levels are left out. Its PAW file is pslibrary's, regenerated with an added f projector that was set by agreement with VASP.", "The gap in r²SCAN+rVV10 is typically 20 to 30% too narrow, by our tests.", "The ground state's values with spin–orbit coupling are our DFT code's without it, plus the changes that VASP finds in r²SCAN, since our DFT code can't add it with our PAW files that hold 4f electrons in the core."], "values": {"electron_mass_mₑ": 0.33, "electron_masses_by_direction_mₑ": {"along b": 0.25, "at 15° from the normal to the ab plane": 0.3, "at 15° from a": 0.6}, "electron_density_of_states_mass_mₑ": 0.56, "effective_density_of_conduction_states_at_300_K_per_cm3": 1.1e+19, "conduction_bottom_at": "near k = (0, 0.46, 0)", "distance_to_the_next_conduction_band_eV": 0.0, "hole_mass_mₑ": 0.51, "hole_masses_by_direction_mₑ": {"along a": 0.32, "along b": 0.37, "normal to the ab plane": "over 50"}, "hole_density_of_states_mass_mₑ": 1.0, "effective_density_of_valence_states_at_300_K_per_cm3": 2.5e+19, "valence_top_at": "zone-boundary point k = (0.5, 0, −0.5)", "distance_to_the_next_valence_band_eV": 0.08}, "structure": {"cell": {"a": 8.644, "b": 4.166, "c": 11.906, "beta": 98.4}, "sites": [["Tl", "2e", 0.1019, 0.25, 0.3531], ["Tl", "2e", 0.1863, 0.25, 0.8531], ["Tl", "2e", 0.6661, 0.25, 0.8866], ["Pr", "2e", 0.6113, 0.25, 0.382], ["S", "2e", 0.1628, 0.25, 0.603], ["S", "2e", 0.5751, 0.25, 0.1424], ["S", "2e", 0.6186, 0.25, 0.6235]], "relaxed_in": "r²SCAN+rVV10", "starting_structure": "a calculated one from the Alexandria database"}, "ground_state": {"method": "r²SCAN+rVV10", "program": "our DFT code", "energy_above_hull_meV_per_atom": 3, "magnetic_order_without_4f_moments": "none"}, "notes_on_the_results": {"notes": ["Holes, whose edge lies at the zone-boundary point k = (0.5, 0, −0.5): 0.32 mₑ along a, 0.37 along b and 59 normal to the ab plane, with a harmonic mean of 0.51. Their density-of-states mass, with all bands and valleys, is 1.00 mₑ. At the edge's own wavevector, the next band lies 0.12 eV lower. Among the states within 0.1 eV of the edge, that vertical distance falls to about 0.08 eV."]}, "run_times": {"this_property": ["Our DFT code, r²SCAN+rVV10 single point with band energies, 6 runs (14 atoms, 24 k-points): from 9 s (bands at 39 k-points) to 34 s (bands at 320 k-points) on 16 vCPUs (Intel Xeon), summing to 2.1 min.", "BoltzTraP2, band interpolation and Boltzmann transport (14 atoms, 5 bands, 739 irreducible k-points): 24 s on 4 vCPUs (AMD EPYC).", "Together these used 35 vCPU-minutes."]}}